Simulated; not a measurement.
{"formula": "La8Y2In", "space_group": "C2/m", "property": "orbital make-up of the electronic states", "method": {"name": "r²SCAN, with Löwdin's projections of the states", "program": "our DFT code", "known_error": "In our tests on 61 crystals, our DFT code and VASP agreed within 0.05 eV on a centre and 1 point on a share nine times in ten, but another choice of orbitals often changes a share by 10 to 60% of itself, and typically moves a centre by 0.1 eV, or by 0.3 for an early metal's d and 0.7 for a metal's p."}, "notes": ["Our DFT code projects the states on free atoms' orbitals, made orthogonal by Löwdin's method, and our own script averages over energy, so counts and shares are approximate.", "The remaining notes are on the crystal's structure and ground state.", "r²SCAN can give a metal moments that are too large, or that the real one lacks, and can choose the wrong order."], "structure": {"cell": {"a": 18.799, "b": 5.147, "c": 8.368, "beta": 106.46}, "sites": [["La", "4i", 0.0912, 0, 0.4468], ["La", "4i", 0.1759, 0, 0.9126], ["La", "4i", 0.3621, 0, 0.8173], ["La", "4i", 0.455, 0, 0.268], ["Y", "4i", 0.2738, 0, 0.3664], ["In", "2a", 0, 0, 0]], "relaxed_in": "r²SCAN", "starting_structure": "a calculated one from the Alexandria database"}, "values": {"filled_shells": null, "shares_at_the_fermi_level_percent": null}, "ground_state": {"method": "r²SCAN", "program": "our DFT code", "energy_above_hull_meV_per_atom": 37, "magnetic_order": "antiferromagnetic"}, "notes_on_the_results": {"notes": ["A run for this analysis departs from the ground state's: a moment differs by 0.17 μB. So one of the two isn't converged, or they are in different states. For that reason its figures, which follow, don't count as the crystal's values. Filled states per atom, of the shells that this analysis covers, with their centre, and in brackets their mean energies around the 10% and the 90% mark: La 5d, 2.3 electrons at −0.92 eV (−2.10 to −0.19); La 4f, 0.1 electrons at −0.56 eV (−1.43 to −0.08); Y 4d, 1.8 electrons at −0.76 eV (−1.62 to −0.14); In 5s, 1.2 electrons at −5.24 eV (−5.39 to −4.52); In 5p, 2.0 electrons at −1.32 eV (−2.00 to −0.41). Energies are from the Fermi level, and states are counted down to −12 eV, or −17 for La 5d, Y 4d, In 5s and In 5p. A shell may have gaps between its marks, and a little weight in a distant band can pull either one far out. The d shells of La and Y are wide enough to take in part of their neighbours' states, so their counts can be too high. The f shell of La is empty in the free atom, so what is counted in it is mixed in from other states, and depends much on the projection.", "A run for this analysis departs from the ground state's: a moment differs by 0.17 μB. So one of the two isn't converged, or they are in different states. For that reason its figures, which follow, don't count as the crystal's values. States at the Fermi level, per eV and per atom of each element: La 5d 0.926, La 4f 0.098, Y 4d 0.972, In 5s 0.030 and In 5p 0.297. So the states there are 65% La 5d, 7% La 4f, 17% Y 4d, 3% In 5p and 9% in other orbitals. The d shells of La and Y are wide enough to take in part of their neighbours' states, so their shares can be too high. The f shell of La is empty in the free atom, so its share depends much on the projection. All the states, of both spins, per eV and atom: 1.042 at the Fermi level. Below it they average 1.324 over 0.3 eV and 1.382 over 1.5 eV, and above it 1.457 and 1.578. Within 1.5 eV of the Fermi level, and averaged over about 0.1 eV, that density is highest (1.77) at the upper end of that range. It is lowest (0.99) at −1.45 eV."]}, "run_times": {"this_property": ["Our DFT code, r²SCAN single point with density of states, 2 runs (22 atoms, 7×7×7 k-mesh, 13×13×13 k-mesh for the density of states, spin-polarised): 1.8 to 1.9 h each on 16 vCPUs (AMD EPYC).", "Our DFT code, r²SCAN single point with density of states, 2 runs (22 atoms, 11×11×11 k-mesh, 13×13×13 k-mesh for the density of states, spin-polarised): 64 min to 1.7 h each on 32 vCPUs (Intel Xeon).", "Together these used 148 vCPU-hours."]}}